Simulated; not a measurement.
{"formula": "CsHSO4", "space_group": "P2_1/c", "property": "lattice thermal conductivity", "of": {"temperature_K": 600}, "method": {"name": "the phonons' Boltzmann equation with three-phonon, four-phonon and isotope scattering, and wave-like tunnelling between branches, on forces from r²SCAN", "program": "The DFT code, phono3py 4.13 and FourPhonon 1.3, with our own scripts for the force constants", "known_error": "In our tests near 300 K, some in PBEsol, crystals that were too anharmonic for this method or had imaginary modes came out at 0.3 to 4 times the measured value."}, "notes": ["Wavevectors q are in the reciprocal axes of the conventional cell.", "The remaining notes are on the crystal's structure and ground state.", "The gap in r²SCAN is typically 20 to 30% too narrow, by our tests."], "caution": "Some of these results are doubtful; see the notes after them.", "values": {"conductivity_W_per_m_K": null}, "structure": {"cell": {"a": 7.783, "b": 8.172, "c": 7.732, "beta": 110.61}, "sites": [["Cs", "4e", 0.2147, 0.1292, 0.2088], ["H", "4e", 0.3701, 0.7049, 0.9529], ["S", "4e", 0.2479, 0.6316, 0.2216], ["O", "4e", 0.1025, 0.7507, 0.142], ["O", "4e", 0.1951, 0.0014, 0.8167], ["O", "4e", 0.3323, 0.5729, 0.0901], ["O", "4e", 0.4134, 0.727, 0.368]], "relaxed_in": "r²SCAN", "starting_structure": "a measured one from the Crystallography Open Database"}, "ground_state": {"method": "r²SCAN", "program": "dft", "energy_above_hull_meV_per_atom": 0, "magnetic_order": "none"}, "notes_on_the_results": {"notes": ["The conductivity isn't settled, since the calculation gives its phonons a mean width of 61.8% of their frequencies, counting none as over 100%, which is too wide for the method, whose limit is 8%. That width may be the method's error, since the crystal has stiff bonds, with phonons up to 3037 cm⁻¹, and where such bonds swing, as in a molecular ion, this method can overstate four-phonon scattering. Without four-phonon scattering, whose calculated rates are unsure once they are so high, the mean width would be 7.6%. The fitted force constants give no imaginary phonon.", "The solution itself came to 1.90 W/(m K), as a mean over directions. That and the figures below may be far off, and count as no values. In our tests, crystals that were too anharmonic mostly came out at 0.4 to 0.9 times their measured conductivities, but CuI at 4 times. The force constants were fitted to the forces in 70 randomly displaced supercells, with Born charges found by perturbation theory with r²SCAN.", "By direction, the solution came to 1.85 W/(m K) along a, 2.03 along b and 2.17 along c, and its principal values are 1.31, 2.03 and 2.36. The lowest lies 25° from the normal to b and c.", "The heat capacity is 2.03 MJ/(m³ K). In displacements as large as classical thermal motion's, the cubic forces are 21% of the harmonic ones. The strongest bonds set that figure, which says little of a loosely held atom. Over all the modes, most of which carry little heat, the phonons' widths are on average 61.8% of their frequencies, and would be 7.6% without four-phonon scattering. Four-phonon collisions make 72% of the scattering of those that carry the heat.", "Half of the heat is carried by phonons below 33 cm⁻¹, and nine tenths below 451, in a spectrum that reaches 3037 and whose widest gap runs from 1347 to 2934. Half is carried by free paths of over 0.49 nm, in modes that hold 0.90% of the heat capacity. Half is carried by phonons that are faster than 1.4 km/s, and half by those that live longer than 0.41 ps. These medians follow whichever modes still carry the heat, so more scattering can raise them.", "By frequency, in steps of 100 cm⁻¹ from zero, the shares of the heat are 65, 1, 1, 0, 25 and 4%, with 4% above 600. By branch, counted from the lowest at each wavevector, the first 6 carry 18, 18, 21, 2, 1 and 1%, and the other 78 together 40%.", "These are the 8 modes with the largest shares of the heat on this mesh of 245 wavevectors, each with its number of equivalent wavevectors, its frequency, speed and lifetime, and their joint share: branch 3 at q = (1/7, 0, 0), ×2, 21 cm⁻¹, 3.3 km/s, 1.1 ps, 4.2%; branch 2 at q = (0, 1/5, 0), ×2, 15 cm⁻¹, 1.8 km/s, 2.5 ps, 3.9%; branch 1 at q = (1/7, 0, 0), ×2, 9 cm⁻¹, 1.4 km/s, 5.1 ps, 3.5%; branch 3 at q = (1/7, 1/5, 0), ×4, 30 cm⁻¹, 2.5 km/s, 0.67 ps, 3.2%; branch 3 at q = (1/7, 1/5, −1/7), ×4, 34 cm⁻¹, 2.7 km/s, 0.48 ps, 2.5%; branch 2 at q = (0, 0, 1/7), ×2, 11 cm⁻¹, 1.7 km/s, 2.1 ps, 2.3%; branch 3 at q = (0, 1/5, 0), ×2, 25 cm⁻¹, 2.8 km/s, 0.56 ps, 2.2%; branch 2 at q = (1/7, 1/5, 0), ×4, 19 cm⁻¹, 1.7 km/s, 0.90 ps, 2.1%. The modes nearest Γ also stand for the longer waves that the mesh misses, so their shares, and those of the lowest frequencies, depend on the mesh. The four-phonon rates are sampled at random, so the lifetime and share of a mode that is scattered mostly that way can be far off.", "It would be 10% higher without four-phonon scattering, the same with one isotope of each element, and the same by relaxation times. Tunnelling between modes gives 98% of it, or 1.9 W/(m K), which is left out of the shares of the heat above. In grains of 100 nm, whose walls scatter every phonon, it is 1.90 W/(m K), or 100% as much. That includes 1.9 W/(m K) of tunnelling, which was calculated again with the walls' scattering added to the modes' widths. Of the heat in those grains, tunnelling aside, half is carried below 33 cm⁻¹ and nine tenths below 451, and the lowest three branches carry 56%. With tunnelling, the conductivity within such a grain is 1.85 W/(m K) along a, 2.03 along b and 2.17 along c. Tunnelling isn't calculated again for the mean values without four-phonon scattering and with one isotope of each element, but is held at 1.9 W/(m K).", "By the fitted force constants, the lowest optical mode at Γ is 41 cm⁻¹, moving the atoms mostly along a, with 73% of its kinetic energy on Cs and 17% on O; and the lowest mode of the waves that double the cell, at q = (1/2, 0, 0), is 22 cm⁻¹, moving the atoms mostly along c, with 59% of its kinetic energy on Cs, 27% on O and 14% on S. Under 40 cm⁻¹ the fit can be off by tens of cm⁻¹, and can hide a weak instability. A mode can be low because its atoms are heavy, so these shares needn't show which atom is held most loosely.", "At 600 K its phonons are strongly damped. Heat then also shifts their frequencies, which is left out, and can change the value by a third or more. The widths and the four-phonon share may be too high, and the conductivity too low, since the crystal has stiff bonds, with phonons up to 3037 cm⁻¹, and where such bonds swing, as in a molecular ion, this method can overstate four-phonon scattering. Hydrogen's zero-point motion is large, and its effect on the force constants is left out. In our test, r²SCAN gave LiH 1.5 times its measured conductivity, and NaH 3 times a pressed pellet's.", "A separate calculation of its harmonic spectrum, by frozen waves, found no imaginary mode at its own wavevectors."]}, "run_times": {"this_property": ["Drawing of randomly displaced supercells: 2 s on 4 vCPUs (AMD EPYC).", "r²SCAN single point, 72 runs: from 8 s (84 atoms, 4 k-points) to 25 s (140 atoms, 4 k-points) on 16 vCPUs (AMD EPYC), summing to 16 min.", "r²SCAN single point, 2 runs (112 atoms, 1 k-point): 21 to 22 s each on 4 vCPUs (AMD EPYC).", "r²SCAN DFPT permittivity and Born charges with their ground state (28 atoms, 3×3×3 k-mesh, further k-points of its own for the field's response): 22 s on 16 vCPUs (AMD EPYC).", "phono3py and FourPhonon, phonon Boltzmann transport with three-phonon scattering and randomly sampled four-phonon processes, after a fit of force constants to given forces (28 atoms, 245 three-phonon q-points): 12 min on 16 vCPUs (AMD EPYC).", "Together these used 7.6 vCPU-hours."]}}